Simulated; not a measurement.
{"material": "amorphous SiO₂/largely crystalline HfO₂ with an oxide layer of 50% La and 50% Zr", "family": "dipole layers between amorphous silica and largely crystalline hafnia", "design": {"dopant": "Zr", "codopant": "La", "share": 50}, "added_cations_1e14_per_cm2": {"La": 3.63, "Zr": 3.63}, "method": "Learned potentials made this structure. NEP89 quenched the two films, and PET-MAD relaxed them, and then, with every mass set to 25 u, melted the middle of the stack at 5000 K, held it at 3200 K for 4.5 ps, cooled it to 1400 K in 9 ps and then to 100 K, and relaxed it. r²SCAN at 500 eV (PAW, Γ point, dipole correction) then relaxed it for up to 12 steps, towards 0.12 eV/Å. Atoms tagged 0 stayed where the potentials put them, and those tagged 2 moved as one body. The undoped stacks' and crystalline oxides' values were calculated beforehand in the DFT code, with the same PAW files. A threshold shift is the vacuum step of a blank, which is the same stack with a layer of HfO₂, less this stack's.", "check_against_measurements": "This method missed its check: for six elements, differences between mean shifts were 0.32 V off, where 0.25 was allowed and predicting no change gives 0.44. That supports a large change's direction, and not its size. The other quantities are unchecked. No measured shift was compared for Zr.", "limits": "There is no silicon channel, gate metal or fixed charge, and the layer was put at the interface by hand. The potentials have no explicit long-range electrostatics. PET-MAD's energies favour large dipoles more than r²SCAN's do, so it probably exaggerates differences between layers. The slab's free faces can set its gap. The melt's height is fixed by an assumed volume for each oxide, which the added thickness mostly repeats.", "note": "This is one small glass. Its step scatters from glass to glass by 0.6 to 1.2 V, depending on the layer, so only the mean of many is a prediction. A state's shares are as the DFT code divides it among the atoms, and another division would give other shares.", "zero_of_the_shifts": "The blank only adds HfO₂ to HfO₂, which should shift nothing, yet its vacuum step lies 0.26 ± 0.05 V from that of the stack with no layer, for an unknown cause. So the zero of these shifts is unsure by about that much, and those from the blank were mostly more negative than the measured ones.", "threshold_shift_of_all_cells_V": {"mean": -0.437, "standard_error": 0.067, "cells": 128, "mean_from_the_stack_with_no_layer": -0.173}, "r2SCAN": {"vacuum_step_hafnia_less_silica_eV": -1.493, "slab_gap_eV": 4.435, "highest_filled_state_shares": {"O": 0.96, "Si": 0.0, "Hf": 0.04, "Zr": 0.0, "La": 0.0}, "lowest_empty_state_shares": {"O": 0.41, "Si": 0.0, "Hf": 0.46, "Zr": 0.11, "La": 0.02}, "threshold_shift_V": -0.007, "largest_force_left_eV_per_angstrom": 0.106, "dopants": {"La": {"effective_coordination_number": 6.1, "oxygen_bond_angstrom": 2.457, "share_of_its_oxygens_on_Si": 0.43, "share_of_its_oxygens_on_Hf": 0.52}, "Zr": {"effective_coordination_number": 4.93, "oxygen_bond_angstrom": 2.048, "share_of_its_oxygens_on_Si": 0.24, "share_of_its_oxygens_on_Hf": 0.62}}, "Si_O_Si_bridges": 43, "oxygens_on_one_Si": 10, "O_O_bonds": 0}, "structure_from_the_learned_potentials": {"cell_angstrom": [10.5, 10.5, 29.0], "elements": "O Si O O O O Si O O O Si O O O Si O O Si O Si O Si O O O Si O Si Si O Si Si O O O O Si O O O O O Si O O O O O Si Si Si Si O O O O O O O O Si O O Si Si Si O O Si O Si O O Hf O Hf Hf Hf Hf O Hf O Hf Hf O O Hf O Hf O Hf O Hf O O Hf O O O Hf O Hf O O O O O O O O O O Hf O O O O O O O O O O O Hf Hf Hf O Hf O O Hf O O O O Hf O Hf O Hf O O O O O O Zr O O La Zr O O La O Zr La O O O Zr O O La O", "tags": "0101000010011010010001010111010000100011110111101101010110111110100100111122112212211212121122221111122122211221212221111222122111121211122221211111111111111111111111", "positions_angstrom": [[2.121, 7.28, 5.031], [6.543, 8.989, 9.719], [10.264, 1.556, 7.766], [6.32, 3.388, 12.805], [2.691, 8.242, 7.52], [8.355, 8.876, 6.586], [4.831, 10.38, 5.915], [0.05, 10.174, 5.805], [7.335, 1.002, 12.864], [6.27, 8.581, 8.153], [0.687, 0.964, 6.542], [2.65, 8.753, 11.383], [1.509, 2.473, 9.623], [10.127, 7.461, 5.402], [1.491, 7.611, 11.175], [0.096, 8.623, 7.818], [5.405, 4.219, 6.181], [4.861, 4.927, 9.864], [1.073, 3.748, 7.371], [0.381, 2.865, 8.525], [3.674, 9.359, 5.336], [9.359, 3.319, 10.959], [3.021, 3.514, 5.508], [10.488, 8.222, 11.289], [0.8, 4.905, 5.047], [3.547, 5.897, 15.327], [6.426, 5.929, 12.573], [7.065, 2.35, 13.78], [0.868, 6.426, 5.615], [4.347, 5.98, 11.037], [1.425, 3.586, 5.796], [3.498, 0.993, 8.137], [4.831, 1.484, 5.441], [4.603, 10.494, 7.507], [6.829, 0.051, 10.175], [6.742, 6.724, 6.424], [9.913, 8.779, 6.356], [4.023, 2.496, 7.739], [3.534, 1.023, 9.743], [3.712, 3.799, 9.925], [9.049, 10.257, 11.583], [8.254, 2.145, 10.701], [6.857, 8.356, 6.668], [1.677, 6.393, 12.163], [4.718, 7.94, 12.87], [9.822, 3.689, 9.433], [7.866, 8.222, 10.349], [1.055, 6.288, 7.234], [4.86, 6.363, 12.544], [6.937, 4.564, 11.853], [1.317, 7.613, 8.123], [8.953, 8.603, 11.531], [0.813, 2.128, 5.393], [4.052, 10.333, 15.341], [2.126, 0.716, 7.285], [4.521, 10.455, 12.326], [6.257, 1.916, 15.109], [6.137, 9.443, 5.672], [10.475, 2.868, 12.011], [1.557, 7.154, 9.62], [4.218, 9.024, 11.704], [8.524, 4.571, 11.609], [3.527, 7.494, 15.697], [5.452, 5.758, 6.794], [7.781, 0.744, 11.286], [3.242, 7.932, 6.003], [4.287, 6.706, 6.187], [5.138, 8.637, 10.423], [4.372, 2.923, 6.196], [5.309, 5.519, 8.401], [2.943, 2.426, 10.381], [8.453, 8.09, 12.968], [5.95, 2.049, 18.254], [9.689, 4.293, 15.424], [2.538, 3.378, 21.948], [4.288, 4.792, 22.434], [5.922, 3.342, 19.863], [9.565, 3.545, 19.868], [4.288, 10.039, 22.447], [6.043, 5.904, 22.153], [6.069, 8.606, 19.544], [9.537, 3.374, 21.952], [0.788, 4.789, 22.434], [2.486, 8.696, 19.799], [4.192, 2.053, 20.182], [2.538, 0.652, 22.151], [9.469, 8.892, 19.762], [4.287, 8.665, 23.919], [2.147, 3.121, 16.286], [7.784, 3.417, 23.906], [4.304, 0.74, 18.648], [6.268, 4.858, 18.517], [9.539, 2.123, 23.536], [2.537, 8.626, 21.964], [4.285, 3.42, 23.905], [0.789, 10.038, 22.447], [3.279, 2.775, 14.719], [7.743, 9.8, 20.301], [0.716, 2.17, 19.467], [0.595, 5.685, 18.175], [5.751, 9.86, 18.024], [7.79, 4.79, 22.437], [0.788, 6.224, 23.965], [8.651, 2.305, 18.58], [4.289, 0.981, 23.964], [6.035, 3.38, 21.95], [6.036, 8.627, 21.964], [0.858, 4.635, 20.235], [9.27, 5.279, 18.872], [0.789, 0.98, 23.966], [0.791, 3.418, 23.904], [9.908, 9.88, 18.133], [2.539, 7.371, 23.543], [4.291, 4.588, 20.183], [7.794, 6.224, 23.967], [9.538, 0.647, 22.156], [6.04, 0.652, 22.153], [1.04, 7.479, 18.969], [0.606, 3.057, 14.715], [8.486, 2.984, 14.246], [9.85, 6.269, 16.621], [9.54, 5.902, 22.149], [9.536, 8.623, 21.962], [4.288, 6.225, 23.963], [10.277, 1.251, 17.791], [7.787, 10.037, 22.449], [6.039, 2.128, 23.534], [7.597, 7.344, 15.85], [2.492, 3.265, 19.728], [7.714, 4.07, 20.467], [0.8, 9.71, 20.407], [2.539, 2.128, 23.533], [4.38, 9.875, 20.276], [2.537, 5.904, 22.149], [2.521, 4.844, 18.251], [2.79, 9.882, 18.214], [7.754, 6.168, 17.61], [7.789, 0.978, 23.969], [9.54, 7.37, 23.543], [0.789, 8.665, 23.919], [6.04, 7.373, 23.545], [5.898, 7.272, 17.833], [7.784, 8.664, 23.92], [8.036, 7.58, 19.104], [2.093, 5.172, 15.451], [8.92, 1.297, 16.227], [1.789, 0.237, 13.85], [9.262, 7.445, 14.691], [0.295, 3.758, 17.181], [10.345, 9.041, 14.981], [1.7, 4.32, 12.986], [4.472, 5.789, 18.381], [1.228, 1.201, 16.425], [2.92, 2.383, 11.982], [5.595, 8.728, 15.871], [7.914, 4.308, 16.521], [7.362, 2.395, 16.8], [10.142, 1.014, 13.945], [4.532, 5.217, 16.402], [6.26, 4.35, 10.41], [3.103, 2.314, 17.934], [3.54, 1.043, 13.725], [4.126, 7.414, 19.591], [9.97, 5.66, 14.06], [1.931, 9.419, 15.943], [4.035, 5.619, 13.754]]}, "structure_after_r2SCAN": {"cell_angstrom": [10.5, 10.5, 29.0], "elements": "O Si O O O O Si O O O Si O O O Si O O Si O Si O Si O O O Si O Si Si O Si Si O O O O Si O O O O O Si O O O O O Si Si Si Si O O O O O O O O Si O O Si Si Si O O Si O Si O O Hf O Hf Hf Hf Hf O Hf O Hf Hf O O Hf O Hf O Hf O Hf O O Hf O O O Hf O Hf O O O O O O O O O O Hf O O O O O O O O O O O Hf Hf Hf O Hf O O Hf O O O O Hf O Hf O Hf O O O O O O Zr O O La Zr O O La O Zr La O O O Zr O O La O", "tags": "0101000010011010010001010111010000100011110111101101010110111110100100111122112212211212121122221111122122211221212221111222122111121211122221211111111111111111111111", "positions_angstrom": [[2.121, 7.28, 5.031], [6.431, 8.934, 9.718], [10.264, 1.556, 7.766], [6.143, 3.278, 12.639], [2.691, 8.242, 7.52], [8.355, 8.876, 6.586], [4.831, 10.38, 5.915], [0.05, 10.174, 5.805], [7.214, 0.894, 12.716], [6.27, 8.581, 8.153], [0.687, 0.964, 6.542], [2.534, 8.699, 11.458], [1.49, 2.478, 9.636], [10.127, 7.461, 5.402], [1.384, 7.556, 11.19], [0.096, 8.623, 7.818], [5.405, 4.219, 6.181], [4.819, 4.905, 9.825], [1.073, 3.748, 7.371], [0.381, 2.865, 8.525], [3.674, 9.359, 5.336], [9.239, 3.232, 10.883], [3.021, 3.514, 5.508], [10.36, 8.12, 11.312], [0.8, 4.905, 5.047], [3.276, 5.763, 15.186], [6.316, 5.822, 12.589], [6.848, 2.217, 13.607], [0.868, 6.426, 5.615], [4.287, 5.958, 10.979], [1.425, 3.586, 5.796], [3.498, 0.993, 8.137], [4.831, 1.484, 5.441], [4.603, 10.494, 7.507], [6.701, 0.003, 10.094], [6.742, 6.724, 6.424], [9.913, 8.779, 6.356], [4.023, 2.496, 7.739], [3.514, 0.996, 9.741], [3.692, 3.76, 9.919], [8.971, 10.212, 11.44], [8.126, 2.092, 10.554], [6.857, 8.356, 6.668], [1.571, 6.312, 12.142], [4.627, 7.837, 12.868], [9.785, 3.674, 9.408], [7.748, 8.151, 10.322], [1.055, 6.288, 7.234], [4.748, 6.26, 12.508], [6.843, 4.494, 11.805], [1.317, 7.613, 8.123], [8.832, 8.56, 11.485], [0.813, 2.128, 5.393], [3.845, 10.3, 15.394], [2.126, 0.716, 7.285], [4.432, 10.362, 12.384], [5.927, 1.785, 14.859], [6.137, 9.443, 5.672], [10.323, 2.703, 11.928], [1.513, 7.164, 9.625], [4.117, 8.951, 11.724], [8.433, 4.473, 11.587], [3.274, 7.355, 15.554], [5.452, 5.758, 6.794], [7.692, 0.687, 11.154], [3.242, 7.932, 6.003], [4.287, 6.706, 6.187], [5.016, 8.598, 10.415], [4.372, 2.923, 6.196], [5.309, 5.519, 8.401], [2.927, 2.393, 10.377], [8.237, 8.123, 12.91], [5.586, 1.843, 18.025], [9.379, 4.208, 15.248], [2.162, 3.099, 21.751], [3.912, 4.513, 22.237], [5.559, 3.1, 19.662], [9.19, 3.333, 19.665], [3.912, 9.76, 22.25], [5.666, 5.625, 21.957], [5.718, 8.37, 19.383], [9.161, 3.095, 21.755], [0.412, 4.511, 22.237], [2.125, 8.484, 19.608], [3.842, 1.797, 19.985], [2.162, 0.373, 21.954], [9.091, 8.669, 19.58], [3.911, 8.386, 23.722], [1.794, 3.01, 16.188], [7.408, 3.138, 23.71], [3.964, 0.5, 18.432], [5.911, 4.622, 18.338], [9.163, 1.844, 23.339], [2.161, 8.347, 21.767], [3.908, 3.141, 23.708], [0.413, 9.759, 22.25], [3.012, 2.728, 14.689], [7.375, 9.576, 20.124], [0.327, 1.946, 19.246], [0.242, 5.483, 18.027], [5.445, 9.636, 17.884], [7.414, 4.511, 22.24], [0.412, 5.945, 23.768], [8.269, 2.138, 18.355], [3.913, 0.702, 23.767], [5.659, 3.101, 21.753], [5.66, 8.348, 21.767], [0.501, 4.397, 20.037], [8.905, 5.086, 18.706], [0.413, 0.701, 23.769], [0.415, 3.14, 23.708], [9.47, 9.657, 17.948], [2.162, 7.092, 23.346], [3.918, 4.33, 19.988], [7.418, 5.945, 23.771], [9.162, 0.368, 21.959], [5.664, 0.373, 21.957], [0.713, 7.272, 18.768], [0.34, 2.998, 14.58], [8.241, 2.858, 14.12], [9.532, 6.123, 16.48], [9.163, 5.623, 21.953], [9.16, 8.344, 21.766], [3.912, 5.946, 23.766], [9.859, 1.017, 17.588], [7.411, 9.758, 22.252], [5.662, 1.849, 23.338], [7.313, 7.21, 15.728], [2.126, 2.989, 19.538], [7.342, 3.831, 20.272], [0.425, 9.474, 20.21], [2.163, 1.85, 23.336], [4.011, 9.636, 20.083], [2.161, 5.625, 21.952], [2.163, 4.572, 18.029], [2.419, 9.682, 18.034], [7.4, 5.967, 17.45], [7.412, 0.7, 23.772], [9.164, 7.091, 23.346], [0.412, 8.386, 23.722], [5.664, 7.094, 23.348], [5.562, 7.044, 17.684], [7.408, 8.385, 23.724], [7.666, 7.347, 18.974], [1.802, 5.089, 15.297], [8.506, 1.082, 16.035], [1.685, 0.199, 13.757], [9.003, 7.359, 14.604], [-0.086, 3.621, 17.009], [10.119, 8.949, 14.858], [1.527, 4.201, 12.888], [4.115, 5.567, 18.222], [0.811, 1.057, 16.24], [2.883, 2.335, 11.974], [5.346, 8.56, 15.717], [7.578, 4.169, 16.32], [6.996, 2.257, 16.604], [9.973, 0.9, 13.845], [4.228, 5.04, 16.257], [6.231, 4.347, 10.336], [2.733, 2.066, 17.763], [3.445, 1.012, 13.745], [3.747, 7.182, 19.402], [9.674, 5.602, 13.912], [1.71, 9.293, 15.76], [3.859, 5.492, 13.65]]}, "run_times": ["melt and quench of 2 cells with the learned potential PET-MAD, 64 runs (166 atoms): 2,901 to 5,282 s each on 4 vCPUs (AMD EPYC, Intel Xeon).", "r²SCAN relaxation, 128 runs (166 atoms): 140 to 1,942 s each on 16 vCPUs (AMD EPYC, Intel Xeon).", "HSE06 single point, 4 runs (166 atoms): 425 to 568 s each on 16 vCPUs (AMD EPYC)."]}